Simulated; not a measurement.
{"material": "amorphous SiO₂/largely crystalline HfO₂ with an oxide layer of 50% Ra and 50% Th", "family": "dipole layers between amorphous silica and largely crystalline hafnia", "design": {"dopant": "Ra", "codopant": "Th", "share": 50}, "added_cations_1e14_per_cm2": {"Ra": 3.63, "Th": 3.63}, "method": "Learned potentials made this structure. NEP89 quenched the two films, and PET-MAD relaxed them, and then, with every mass set to 25 u, melted the middle of the stack at 5000 K, held it at 3200 K for 4.5 ps, cooled it to 1400 K in 9 ps and then to 100 K, and relaxed it. r²SCAN at 500 eV (PAW, Γ point, dipole correction) then relaxed it for up to 12 steps, towards 0.12 eV/Å. Atoms tagged 0 stayed where the potentials put them, and those tagged 2 moved as one body. The undoped stacks' and crystalline oxides' values were calculated beforehand in the DFT code, with the same PAW files. A threshold shift is the vacuum step of a blank, which is the same stack with a layer of HfO₂, less this stack's.", "check_against_measurements": "This method missed its check: for six elements, differences between mean shifts were 0.32 V off, where 0.25 was allowed and predicting no change gives 0.44. That supports a large change's direction, and not its size. The other quantities are unchecked. No measured shift was compared for Ra. No measured shift was compared for Th.", "limits": "There is no silicon channel, gate metal or fixed charge, and the layer was put at the interface by hand. The potentials have no explicit long-range electrostatics. PET-MAD's energies favour large dipoles more than r²SCAN's do, so it probably exaggerates differences between layers. The slab's free faces can set its gap. The melt's height is fixed by an assumed volume for each oxide, which the added thickness mostly repeats.", "note": "This is one small glass. Its step scatters from glass to glass by 0.6 to 1.2 V, depending on the layer, so only the mean of many is a prediction. A state's shares are as the DFT code divides it among the atoms, and another division would give other shares.", "zero_of_the_shifts": "The blank only adds HfO₂ to HfO₂, which should shift nothing, yet its vacuum step lies 0.26 ± 0.05 V from that of the stack with no layer, for an unknown cause. So the zero of these shifts is unsure by about that much, and those from the blank were mostly more negative than the measured ones.", "threshold_shift_of_all_cells_V": {"mean": -0.759, "standard_error": 0.076, "cells": 128, "mean_from_the_stack_with_no_layer": -0.494}, "r2SCAN": {"vacuum_step_hafnia_less_silica_eV": -0.602, "slab_gap_eV": 3.466, "highest_filled_state_shares": {"Si": 0.0, "O": 0.94, "Hf": 0.06, "Ra": 0.0, "Th": 0.0}, "lowest_empty_state_shares": {"Si": 0.04, "O": 0.4, "Hf": 0.01, "Ra": 0.04, "Th": 0.52}, "threshold_shift_V": -1.092, "largest_force_left_eV_per_angstrom": 0.084, "dopants": {"Ra": {"effective_coordination_number": 6.65, "oxygen_bond_angstrom": 2.896, "share_of_its_oxygens_on_Si": 0.19, "share_of_its_oxygens_on_Hf": 0.88}, "Th": {"effective_coordination_number": 5.12, "oxygen_bond_angstrom": 2.317, "share_of_its_oxygens_on_Si": 0.58, "share_of_its_oxygens_on_Hf": 0.53}}, "Si_O_Si_bridges": 41, "oxygens_on_one_Si": 14, "O_O_bonds": 0}, "structure_from_the_learned_potentials": {"cell_angstrom": [10.5, 10.5, 30.0], "elements": "Si O O O O O Si O O O O O Si Si O Si O O O Si O O O Si O Si Si Si O O Si Si O Si Si Si O O O Si Si O Si O O Si O O O O O Si O Si O O O O Si O Si O Si O O O O O O O O O O O O O O O Hf Hf O O O O O Hf Hf Hf Hf O O O O O O O Hf O Hf Hf O Hf O Hf Hf O O O O O Hf O O O O O O Hf O O O Hf O O Hf Hf O Hf O O Hf O Hf Hf O Hf O O O O O O Hf Hf Ra Ra Ra O Th Th O Th Th O O O O O O O O O Ra O", "tags": "11011111001111111000010010000111011000100000100000101010101000101110011111122212122121211121221121222221222111211212211212111112221221221112221111111111111111111111", "positions_angstrom": [[1.861, 1.219, 10.428], [10.319, 8.478, 14.152], [5.498, 1.942, 7.817], [6.751, 6.934, 11.446], [0.373, 1.817, 9.966], [3.278, 7.668, 10.181], [2.338, 6.572, 9.461], [6.009, 6.08, 15.161], [8.62, 5.064, 6.718], [3.021, 6.167, 8.024], [9.921, 10.486, 11.765], [1.917, 1.765, 11.974], [2.894, 8.954, 11.127], [7.343, 8.378, 10.768], [8.673, 6.573, 13.836], [9.068, 7.763, 14.915], [6.185, 4.303, 11.329], [2.45, 4.68, 5.814], [6.457, 4.384, 8.046], [3.416, 8.642, 6.278], [3.221, 0.674, 7.457], [7.91, 5.723, 9.422], [1.993, 8.897, 7.074], [6.089, 3.212, 6.995], [4.29, 4.48, 13.054], [8.752, 9.887, 7.34], [2.376, 6.126, 6.509], [6.188, 8.374, 7.829], [5.011, 3.895, 5.992], [3.277, 0.34, 14.197], [8.681, 3.432, 12.546], [8.422, 0.469, 12.041], [9.232, 0.253, 6.04], [7.302, 5.459, 10.917], [5.714, 3.717, 12.84], [0.744, 7.982, 7.601], [3.233, 3.182, 7.81], [9.786, 8.64, 7.512], [0.953, 7.411, 9.129], [7.53, 5.58, 7.833], [8.826, 3.444, 6.619], [0.48, 1.343, 7.657], [0.002, 1.269, 6.098], [3.533, 9.895, 5.248], [1.928, 5.408, 10.528], [3.462, 3.5, 6.211], [7.404, 2.807, 6.147], [4.726, 8.61, 7.212], [8.807, 0.345, 8.659], [3.287, 2.171, 5.304], [10.163, 3.297, 13.113], [3.953, 1.818, 8.359], [7.29, 3.837, 13.574], [2.821, 0.724, 5.851], [1.702, 8.482, 12.224], [9.991, 2.781, 5.691], [2.411, 2.276, 17.511], [9.069, 2.975, 8.161], [7.557, 10.462, 14.874], [6.768, 6.92, 7.411], [9.789, 1.638, 8.718], [0.836, 6.633, 6.671], [4.719, 1.076, 14.397], [7.237, 9.408, 7.166], [7.313, 9.848, 11.557], [3.328, 1.771, 9.853], [5.29, 2.166, 13.289], [3.229, 7.18, 5.597], [1.272, 0.677, 5.337], [8.675, 4.858, 11.644], [5.929, 10.422, 14.543], [6.416, 8.554, 9.435], [9.011, 1.798, 21.154], [3.089, 5.766, 21.096], [0.927, 0.782, 15.407], [10.133, 5.406, 24.703], [2.076, 5.412, 24.742], [7.644, 3.663, 22.934], [4.348, 2.878, 17.736], [0.928, 0.156, 24.323], [9.977, 2.659, 18.674], [10.17, 3.655, 22.745], [2.077, 8.905, 24.742], [6.186, 1.625, 20.863], [4.878, 5.418, 24.684], [2.539, 0.517, 16.55], [3.508, 8.91, 23.208], [5.369, 6.199, 17.071], [4.509, 7.024, 20.58], [8.707, 9.075, 21.094], [4.879, 1.917, 24.686], [1.518, 9.923, 17.884], [10.17, 7.157, 22.746], [4.919, 7.162, 22.725], [4.1, 4.628, 16.872], [4.184, 0.654, 18.639], [8.761, 5.413, 23.23], [4.494, 1.583, 15.936], [8.76, 1.913, 23.23], [0.928, 7.158, 24.324], [7.646, 7.165, 22.934], [6.169, 0.166, 24.317], [4.878, 8.915, 24.682], [2.422, 8.101, 17.884], [0.93, 3.657, 24.324], [2.39, 0.158, 22.924], [4.918, 3.661, 22.729], [9.097, 6.807, 16.238], [3.761, 9.288, 16.653], [4.553, 3.687, 19.514], [6.17, 3.664, 24.317], [7.047, 5.308, 17.394], [4.091, 7.097, 18.618], [7.318, 5.415, 24.747], [3.282, 1.681, 21.147], [2.392, 3.661, 22.927], [10.133, 8.914, 24.702], [7.741, 0.212, 20.571], [7.741, 3.675, 19.581], [2.08, 1.907, 24.742], [8.18, 0.464, 18.684], [6.17, 7.165, 24.314], [9.308, 5.534, 21.111], [1.231, 5.715, 13.292], [9.584, 3.621, 20.416], [7.846, 5.266, 15.497], [7.768, 0.807, 16.196], [3.509, 1.91, 23.21], [7.32, 1.917, 24.752], [7.642, 0.167, 22.936], [6.024, 3.726, 20.689], [7.318, 8.916, 24.748], [3.508, 5.412, 23.21], [4.582, 0.331, 20.6], [2.39, 7.16, 22.923], [8.76, 8.916, 23.228], [6.291, 8.022, 17.372], [4.168, 9.37, 11.933], [1.117, 7.454, 19.511], [4.917, 0.163, 22.729], [10.138, 1.907, 24.698], [10.168, 0.154, 22.743], [0.988, 6.217, 20.957], [8.206, 2.348, 17.68], [1.005, 0.701, 20.128], [8.243, 7.166, 19.188], [4.356, 7.888, 13.989], [6.083, 5.813, 20.568], [10.351, 7.082, 12.151], [2.118, 4.089, 12.36], [6.24, 2.208, 17.809], [0.916, 0.084, 13.435], [5.927, 10.167, 17.545], [6.15, 9.578, 19.848], [8.918, 8.0, 10.75], [0.847, 4.57, 19.92], [1.963, 6.946, 16.511], [3.712, 8.931, 21.032], [2.03, 10.116, 10.311], [8.18, 2.08, 11.691], [8.762, 3.648, 16.201], [7.898, 8.89, 15.097], [1.04, 4.511, 16.998], [8.438, 0.556, 13.684]]}, "structure_after_r2SCAN": {"cell_angstrom": [10.5, 10.5, 30.0], "elements": "Si O O O O O Si O O O O O Si Si O Si O O O Si O O O Si O Si Si Si O O Si Si O Si Si Si O O O Si Si O Si O O Si O O O O O Si O Si O O O O Si O Si O Si O O O O O O O O O O O O O O O Hf Hf O O O O O Hf Hf Hf Hf O O O O O O O Hf O Hf Hf O Hf O Hf Hf O O O O O Hf O O O O O O Hf O O O Hf O O Hf Hf O Hf O O Hf O Hf Hf O Hf O O O O O O Hf Hf Ra Ra Ra O Th Th O Th Th O O O O O O O O O Ra O", "tags": "11011111001111111000010010000111011000100000100000101010101000101110011111122212122121211121221121222221222111211212211212111112221221221112221111111111111111111111", "positions_angstrom": [[1.866, 1.255, 10.405], [10.395, 8.614, 14.102], [5.498, 1.942, 7.817], [6.772, 7.01, 11.421], [0.384, 1.863, 9.943], [3.276, 7.723, 10.134], [2.346, 6.592, 9.464], [6.052, 6.326, 15.168], [8.62, 5.064, 6.718], [3.021, 6.167, 8.024], [9.95, 10.56, 11.716], [1.934, 1.817, 11.938], [2.929, 9.013, 11.094], [7.352, 8.447, 10.747], [8.704, 6.763, 13.787], [9.135, 7.934, 14.873], [6.191, 4.386, 11.278], [2.45, 4.68, 5.814], [6.457, 4.384, 8.046], [3.416, 8.642, 6.278], [3.221, 0.674, 7.457], [7.927, 5.747, 9.401], [1.993, 8.897, 7.074], [6.089, 3.212, 6.995], [4.304, 4.526, 13.043], [8.752, 9.887, 7.34], [2.376, 6.126, 6.509], [6.188, 8.374, 7.829], [5.011, 3.895, 5.992], [3.329, 0.442, 14.157], [8.685, 3.503, 12.488], [8.452, 0.562, 11.969], [9.232, 0.253, 6.04], [7.314, 5.54, 10.902], [5.728, 3.783, 12.782], [0.744, 7.982, 7.601], [3.233, 3.182, 7.81], [9.786, 8.64, 7.512], [0.95, 7.416, 9.123], [7.53, 5.58, 7.833], [8.826, 3.444, 6.619], [0.48, 1.343, 7.657], [0.002, 1.269, 6.098], [3.533, 9.895, 5.248], [1.935, 5.434, 10.521], [3.462, 3.5, 6.211], [7.404, 2.807, 6.147], [4.726, 8.61, 7.212], [8.807, 0.345, 8.659], [3.287, 2.171, 5.304], [10.192, 3.349, 12.985], [3.953, 1.818, 8.359], [7.304, 3.897, 13.503], [2.821, 0.724, 5.851], [1.759, 8.542, 12.2], [9.991, 2.781, 5.691], [2.484, 2.538, 17.372], [9.069, 2.975, 8.161], [7.61, 10.632, 14.824], [6.768, 6.92, 7.411], [9.789, 1.638, 8.718], [0.836, 6.633, 6.671], [4.774, 1.18, 14.328], [7.237, 9.408, 7.166], [7.345, 9.933, 11.504], [3.348, 1.784, 9.85], [5.323, 2.214, 13.162], [3.229, 7.18, 5.597], [1.272, 0.677, 5.337], [8.691, 4.95, 11.625], [5.979, 10.54, 14.527], [6.398, 8.595, 9.424], [9.152, 2.14, 21.082], [3.223, 6.132, 21.03], [0.981, 1.003, 15.314], [10.276, 5.77, 24.634], [2.218, 5.776, 24.673], [7.787, 4.028, 22.865], [4.425, 3.112, 17.675], [1.07, 0.521, 24.254], [10.066, 3.021, 18.561], [10.313, 4.02, 22.676], [2.22, 9.27, 24.673], [6.31, 1.976, 20.809], [5.02, 5.782, 24.615], [2.597, 0.785, 16.469], [3.651, 9.275, 23.139], [5.47, 6.412, 17.074], [4.624, 7.395, 20.498], [8.878, 9.456, 21.026], [5.022, 2.281, 24.617], [1.589, 10.158, 17.764], [10.312, 7.522, 22.677], [5.061, 7.527, 22.656], [4.172, 4.872, 16.839], [4.276, 0.958, 18.567], [8.904, 5.778, 23.161], [4.559, 1.812, 15.817], [8.903, 2.278, 23.161], [1.071, 7.523, 24.256], [7.789, 7.53, 22.866], [6.312, 0.53, 24.248], [5.02, 9.279, 24.613], [2.522, 8.363, 17.752], [1.072, 4.022, 24.256], [2.532, 0.522, 22.855], [5.06, 4.025, 22.66], [9.207, 6.985, 16.19], [3.883, 9.559, 16.624], [4.69, 3.981, 19.426], [6.313, 4.029, 24.248], [7.151, 5.513, 17.356], [4.14, 7.376, 18.562], [7.46, 5.78, 24.678], [3.396, 2.041, 21.087], [2.535, 4.025, 22.858], [10.276, 9.278, 24.633], [7.861, 0.558, 20.5], [7.842, 3.986, 19.513], [2.222, 2.271, 24.673], [8.337, 0.769, 18.624], [6.313, 7.53, 24.245], [9.452, 5.871, 21.026], [1.2, 5.795, 13.252], [9.697, 3.944, 20.307], [7.899, 5.478, 15.475], [7.819, 1.001, 16.13], [3.652, 2.274, 23.141], [7.463, 2.281, 24.683], [7.785, 0.531, 22.867], [6.133, 4.079, 20.617], [7.46, 9.281, 24.679], [3.651, 5.777, 23.141], [4.687, 0.71, 20.538], [2.532, 7.525, 22.854], [8.903, 9.28, 23.159], [6.382, 8.25, 17.411], [4.203, 9.451, 11.873], [1.208, 7.737, 19.388], [5.06, 0.528, 22.66], [10.28, 2.272, 24.629], [10.311, 0.518, 22.674], [1.102, 6.522, 20.856], [8.298, 2.613, 17.605], [1.047, 0.787, 20.113], [8.379, 7.529, 19.131], [4.098, 7.99, 14.093], [6.177, 6.168, 20.463], [10.374, 7.178, 12.102], [2.078, 4.122, 12.387], [6.329, 2.477, 17.695], [0.96, 0.159, 13.399], [5.998, 10.39, 17.488], [6.265, 9.916, 19.804], [8.924, 8.068, 10.673], [0.977, 4.898, 19.824], [2.174, 7.276, 16.28], [3.809, 9.303, 20.964], [2.021, 10.154, 10.277], [8.204, 2.168, 11.582], [8.83, 3.846, 16.067], [8.004, 9.081, 15.077], [1.114, 4.793, 16.998], [8.46, 0.707, 13.604]]}, "run_times": ["melt and quench of 2 cells with the learned potential PET-MAD, 64 runs (164 atoms): 2,146 to 8,077 s each on 4 vCPUs (AMD EPYC, Intel Xeon).", "r²SCAN relaxation, 128 runs (164 atoms): 296 to 2,464 s each on 16 vCPUs (AMD EPYC, Intel Xeon).", "HSE06 single point, 4 runs (164 atoms): 992 to 1,272 s each on 16 vCPUs (Intel Xeon)."]}